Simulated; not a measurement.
{"formula": "LiNi2O4", "space_group": "Imma", "property": "refractive index and optical absorption", "method": {"name": "r²SCAN+U by independent particles, moved to HSE06's gap, without excitons, local fields, phonons or spin–orbit coupling", "program": "dft", "known_error": "We have no test on magnets, and in our tests on 54 other crystals with direct gaps over 1.2 eV, it missed the refractive index measured below the gap by 3% on average."}, "notes": ["HSE06 can hold up moments and open a false gap in a compound that is really a metal, as many with one d electron or a mixed valence are.", "The onsets share the error of HSE06's gap. In our tests on 44 magnetic insulators of 3d metals, HSE06 missed the measured gap, mostly an edge of absorption, by 0.7 eV on average, and was usually too wide.", "Coordinates of k are in the reciprocal axes of the conventional cell.", "The remaining notes are on the crystal's structure and ground state.", "In our tests on oxides, the gap in r²SCAN with a U missed measured ones by 0.5 eV on average, and was about as often too wide as too narrow.", "r²SCAN+U can choose the wrong magnetic order, or give one to a crystal that really has none."], "caution": "Some of these results are doubtful; see the notes after them.", "values": {"refractive_index_at_long_wavelengths": 2.57, "electronic_permittivity": 6.58, "refractive_index_at_589_nm": 2.86, "refractive_index_at_589_nm_by_polarisation": {"along a": 2.83, "along b": 2.93, "along c": 2.82}, "birefringence_at_long_wavelengths": 0.175, "birefringence_at_589_nm": 0.112, "abbe_number": null, "onset_of_direct_absorption_at_1_per_μm_eV": 2.43, "onset_above_band_gap_eV": 0.63, "onset_of_direct_absorption_at_10_per_μm_eV": 2.47, "direct_absorption_at_589_nm_per_μm": 0, "efficiency_of_an_ideal_solar_cell_0.5_μm_thick_by_direct_absorption_percent": 9.6}, "structure": {"cell": {"a": 5.569, "b": 5.575, "c": 8.325}, "sites": [["Li", "4e", 0, 0.25, 0.6379], ["Ni", "4a", 0, 0, 0], ["Ni", "4c", 0.25, 0.25, 0.25], ["O", "8h", 0, 0.0256, 0.2238], ["O", "8i", 0.2223, 0.25, 0.0009]], "relaxed_in": "r²SCAN+U (U = 2.4 eV on Ni)", "starting_structure": "a calculated one from the Materials Project"}, "ground_state": {"method": "r²SCAN+U", "program": "dft", "energy_above_hull_meV_per_atom": 0, "magnetic_order": "ferromagnetic"}, "notes_on_the_results": {"notes": ["Every transition is moved up by 1.58 eV, which makes the least direct gap 2.43 eV, as in HSE06. The band gap in HSE06 is 1.81 eV, and without phonons nothing is absorbed between the two.", "The transition across r²SCAN+U's least direct gap, at a point near k = (0.41, 0.36, 0.42), is weak: its Kane energy 2|p|²/m is 0.09 eV, as a mean over polarisations (0.01 along a, 0.00 along b and 0.26 along c). The first transition at that point whose mean Kane energy is 1 eV or more lies 2.12 eV higher. But absorption is strong just above that gap, so the transition across the least direct gap doesn't describe the edge.", "The polarisations' onsets lie close together: their spread, from where one reaches 1 per μm to where all do, is 0.01 eV.", "Up to 9 eV, the mean ε₂, smoothed by 0.1 eV, has peaks of 2.7 at 2.6 eV, 13 at 4.5 eV and 2.8 at 8.6 eV.", "The mean index rises by 0.2416 from 656 to 486 nm, for an Abbe number of 7.7, which doesn't count, since the crystal absorbs at or near those wavelengths.", "Sunlight (AM1.5G) offers 19.5 mA/cm² above the band gap of 1.81 eV, of which a film 500 nm thick on a mirror, with no reflection at its front, absorbs 7.0 by direct transitions. With only the radiative loss of a perfect absorber with that gap, a film's efficiency would be 9.6%. With so indirect a gap a real film also absorbs with a phonon's help, as silicon does, and could be far more efficient. That is as uncertain as the absorption near the edge.", "The shift exceeds the gap that it corrects, so the strength of the absorption near the edge is uncertain. Where that absorption is strong, the index is uncertain too, even at long wavelengths. In a magnet one shift for all transitions is crude, and those within an ion's own shell, which colour many such crystals, are missing."]}, "run_times": {"this_property": ["HSE06 single point with band energies (14 atoms, 48 k-points, bands at 6 k-points, spin-polarised): 25 s on 16 vCPUs (AMD EPYC).", "r²SCAN+U single point with independent-particle optics (14 atoms, 300 k-points, 150-point k-mesh for the optics, 118 bands, k·p interpolation between the k-points, spin-polarised): 63 s on 16 vCPUs (Intel Xeon).", "r²SCAN+U single point with independent-particle optics (14 atoms, 300 k-points, 1 k-point for the optics, 38 empty bands, spin-polarised): 26 s on 16 vCPUs (Intel Xeon).", "Together these used 30 vCPU-minutes."]}}